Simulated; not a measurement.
{"series": "A molecule breaks one of a surface atom's bonds (the etchant: HX; the proton's relay: none; the surface: Si(100)-(2×1), with one X on each dimer atom; the site: 1; the bond: to *Si (a back bond); the atom's end groups: X; the atom's bonds to the solid: 3; the reacting element: Sn)", "what_changes": "the halogen X", "about": "These values are gathered from the members' own records, and the series may have further members that aren't given here. A pair of members is compared in the methods that have both. The methods disagree on it if two put it in opposite orders, each by more than any stated margin, and it's otherwise too close to tell if one is within that margin. Signs are counted likewise. A percentage is null where the mean size is within the margin. Agreement between methods doesn't show that they're right.", "quantities": [{"quantity": "the barrier from the lowest earlier minimum on the surface to the saddle, in eV", "methods_and_checks": ["Plane-wave PAW DFT on slabs in VASP 6.6.1, with no zero-point terms. A learned potential proposed the structures, r²SCAN+rVV10 converged them, and any other method is a single point on those. Where 17 saddles from the same search were set against experiments, mostly for small molecules on silicon and metals, r²SCAN+rVV10's energy from the gas was off by 0.38 eV on average (70% of their mean size), and too low in 16. Against seven measured activation energies of eliminations from silanes, halodisilanes and germanes in the gas, r²SCAN+rVV10 with zero-point terms was off by 0.18 eV on average (8%), and missed our mark on the changes between like reactions (0.28 eV off, or about 100% of their mean size). On those molecules ωB97M-V (7%) and CCSD(T) (5%) met our marks. The highest step of one atom's removal didn't predict the measured activation energies of eight whole etches of Si and SiO₂, and missed our mark. Three of those, all by halogens or their atoms, had a stage for which no path to a stable product was found, and the other five were off by 0.8 eV on average (about 80%). These checks, and any counts of repeated searches, are from calculations in our DFT code, another code. The quickest 26 of 28 steps that were searched afresh in both codes had the same sort of outcome, though in one a search found only a part of the path. Their r²SCAN+rVV10 barriers and other energies differed by a mean 0.018 eV (under 2%), and by at most 0.05 eV but for two reaction energies (0.13 and 0.28 eV), whose searches probably found different products. The other 2 weren't compared. RPBE has no dispersion term, so can put a state that dispersion binds, as it does a large adsorbed molecule, far too high. The methods' agreement is therefore also counted without it. A value “on a cluster” is a hybrid's on the slab, corrected to the named method on a cluster that is cut from it, and so isn't independent of that hybrid's."], "members": [{"member": "F", "r²SCAN+rVV10": 1.62, "HSE06-D3(BJ)": 1.8, "rev-vdW-DF2": 1.57, "RPBE": 1.54, "ωB97M-V on a cluster": 1.9}, {"member": "Cl", "note": "Its own record lists a doubt.", "r²SCAN+rVV10": 1.55, "HSE06-D3(BJ)": 1.71, "rev-vdW-DF2": 1.47, "RPBE": 2.04, "ωB97M-V on a cluster": 1.95}], "agreement": {"margin": 0.03, "all methods but RPBE and ωB97M-V on a cluster": {"on_each_member's_sign": {"agree": 2, "disagree": 0}, "on_each_pair's_order": {"agree": 1, "disagree": 0}}, "all methods": {"on_each_member's_sign": {"agree": 2, "disagree": 0}, "on_each_pair's_order": {"agree": 0, "disagree": 1}}, "HSE06-D3(BJ) against r²SCAN+rVV10": {"on_each_member's_sign": {"agree": 2, "disagree": 0}, "on_each_pair's_order": {"agree": 1, "disagree": 0}, "mean_difference": 0.17, "mean_absolute_difference_as_percent_of_the_mean_size": 10.7, "mean_absolute_difference_in_changes_between_members_as_percent_of_their_mean_size": 28.6}, "rev-vdW-DF2 against r²SCAN+rVV10": {"on_each_member's_sign": {"agree": 2, "disagree": 0}, "on_each_pair's_order": {"agree": 1, "disagree": 0}, "mean_difference": -0.065, "mean_absolute_difference_as_percent_of_the_mean_size": 4.1, "mean_absolute_difference_in_changes_between_members_as_percent_of_their_mean_size": 42.9}, "RPBE against r²SCAN+rVV10": {"on_each_member's_sign": {"agree": 2, "disagree": 0}, "on_each_pair's_order": {"agree": 0, "disagree": 1}, "mean_difference": 0.205, "mean_absolute_difference_as_percent_of_the_mean_size": 18.0, "mean_absolute_difference_in_changes_between_members_as_percent_of_their_mean_size": 814.3}, "ωB97M-V on a cluster against r²SCAN+rVV10": {"on_each_member's_sign": {"agree": 2, "disagree": 0}, "on_each_pair's_order": {"agree": 0, "disagree": 1}, "mean_difference": 0.34, "mean_absolute_difference_as_percent_of_the_mean_size": 21.5, "mean_absolute_difference_in_changes_between_members_as_percent_of_their_mean_size": 171.4}}}, {"quantity": "the largest rise on the whole way from the reactants to the products, any desorption included, in eV", "methods_and_checks": ["Plane-wave PAW DFT on slabs in VASP 6.6.1, with no zero-point terms. A learned potential proposed the structures, r²SCAN+rVV10 converged them, and any other method is a single point on those. Where 17 saddles from the same search were set against experiments, mostly for small molecules on silicon and metals, r²SCAN+rVV10's energy from the gas was off by 0.38 eV on average (70% of their mean size), and too low in 16. Against seven measured activation energies of eliminations from silanes, halodisilanes and germanes in the gas, r²SCAN+rVV10 with zero-point terms was off by 0.18 eV on average (8%), and missed our mark on the changes between like reactions (0.28 eV off, or about 100% of their mean size). On those molecules ωB97M-V (7%) and CCSD(T) (5%) met our marks. The highest step of one atom's removal didn't predict the measured activation energies of eight whole etches of Si and SiO₂, and missed our mark. Three of those, all by halogens or their atoms, had a stage for which no path to a stable product was found, and the other five were off by 0.8 eV on average (about 80%). These checks, and any counts of repeated searches, are from calculations in our DFT code, another code. The quickest 26 of 28 steps that were searched afresh in both codes had the same sort of outcome, though in one a search found only a part of the path. Their r²SCAN+rVV10 barriers and other energies differed by a mean 0.018 eV (under 2%), and by at most 0.05 eV but for two reaction energies (0.13 and 0.28 eV), whose searches probably found different products. The other 2 weren't compared. RPBE has no dispersion term, so can put a state that dispersion binds, as it does a large adsorbed molecule, far too high. The methods' agreement is therefore also counted without it. A value “on a cluster” is a hybrid's on the slab, corrected to the named method on a cluster that is cut from it, and so isn't independent of that hybrid's."], "members": [{"member": "F", "r²SCAN+rVV10": 1.62, "HSE06-D3(BJ)": 1.8, "rev-vdW-DF2": 1.57, "RPBE": 1.54, "ωB97M-V on a cluster": 1.9}, {"member": "Cl", "note": "Its own record lists a doubt.", "r²SCAN+rVV10": 1.55, "HSE06-D3(BJ)": 1.71, "rev-vdW-DF2": 1.47, "RPBE": 2.07, "ωB97M-V on a cluster": 1.95}], "agreement": {"margin": 0.03, "all methods but RPBE and ωB97M-V on a cluster": {"on_each_member's_sign": {"agree": 2, "disagree": 0}, "on_each_pair's_order": {"agree": 1, "disagree": 0}}, "all methods": {"on_each_member's_sign": {"agree": 2, "disagree": 0}, "on_each_pair's_order": {"agree": 0, "disagree": 1}}, "HSE06-D3(BJ) against r²SCAN+rVV10": {"on_each_member's_sign": {"agree": 2, "disagree": 0}, "on_each_pair's_order": {"agree": 1, "disagree": 0}, "mean_difference": 0.17, "mean_absolute_difference_as_percent_of_the_mean_size": 10.7, "mean_absolute_difference_in_changes_between_members_as_percent_of_their_mean_size": 28.6}, "rev-vdW-DF2 against r²SCAN+rVV10": {"on_each_member's_sign": {"agree": 2, "disagree": 0}, "on_each_pair's_order": {"agree": 1, "disagree": 0}, "mean_difference": -0.065, "mean_absolute_difference_as_percent_of_the_mean_size": 4.1, "mean_absolute_difference_in_changes_between_members_as_percent_of_their_mean_size": 42.9}, "RPBE against r²SCAN+rVV10": {"on_each_member's_sign": {"agree": 2, "disagree": 0}, "on_each_pair's_order": {"agree": 0, "disagree": 1}, "mean_difference": 0.22, "mean_absolute_difference_as_percent_of_the_mean_size": 18.9, "mean_absolute_difference_in_changes_between_members_as_percent_of_their_mean_size": 857.1}, "ωB97M-V on a cluster against r²SCAN+rVV10": {"on_each_member's_sign": {"agree": 2, "disagree": 0}, "on_each_pair's_order": {"agree": 0, "disagree": 1}, "mean_difference": 0.34, "mean_absolute_difference_as_percent_of_the_mean_size": 21.5, "mean_absolute_difference_in_changes_between_members_as_percent_of_their_mean_size": 171.4}}}, {"quantity": "the saddle's energy from the gas, in eV", "methods_and_checks": ["Plane-wave PAW DFT on slabs in VASP 6.6.1, with no zero-point terms. A learned potential proposed the structures, r²SCAN+rVV10 converged them, and any other method is a single point on those. Where 17 saddles from the same search were set against experiments, mostly for small molecules on silicon and metals, r²SCAN+rVV10's energy from the gas was off by 0.38 eV on average (70% of their mean size), and too low in 16. Against seven measured activation energies of eliminations from silanes, halodisilanes and germanes in the gas, r²SCAN+rVV10 with zero-point terms was off by 0.18 eV on average (8%), and missed our mark on the changes between like reactions (0.28 eV off, or about 100% of their mean size). On those molecules ωB97M-V (7%) and CCSD(T) (5%) met our marks. The highest step of one atom's removal didn't predict the measured activation energies of eight whole etches of Si and SiO₂, and missed our mark. Three of those, all by halogens or their atoms, had a stage for which no path to a stable product was found, and the other five were off by 0.8 eV on average (about 80%). These checks, and any counts of repeated searches, are from calculations in our DFT code, another code. The quickest 26 of 28 steps that were searched afresh in both codes had the same sort of outcome, though in one a search found only a part of the path. Their r²SCAN+rVV10 barriers and other energies differed by a mean 0.018 eV (under 2%), and by at most 0.05 eV but for two reaction energies (0.13 and 0.28 eV), whose searches probably found different products. The other 2 weren't compared. RPBE has no dispersion term, so can put a state that dispersion binds, as it does a large adsorbed molecule, far too high. The methods' agreement is therefore also counted without it. A value “on a cluster” is a hybrid's on the slab, corrected to the named method on a cluster that is cut from it, and so isn't independent of that hybrid's."], "members": [{"member": "F", "r²SCAN+rVV10": 0.95, "HSE06-D3(BJ)": 1.26, "rev-vdW-DF2": 0.97, "RPBE": 1.35, "ωB97M-V on a cluster": 1.31}, {"member": "Cl", "note": "Its own record lists a doubt.", "r²SCAN+rVV10": 1.34, "HSE06-D3(BJ)": 1.51, "rev-vdW-DF2": 1.28, "RPBE": 2.07, "ωB97M-V on a cluster": 1.78}], "agreement": {"margin": 0.03, "all methods but RPBE and ωB97M-V on a cluster": {"on_each_member's_sign": {"agree": 2, "disagree": 0}, "on_each_pair's_order": {"agree": 1, "disagree": 0}}, "all methods": {"on_each_member's_sign": {"agree": 2, "disagree": 0}, "on_each_pair's_order": {"agree": 1, "disagree": 0}}, "HSE06-D3(BJ) against r²SCAN+rVV10": {"on_each_member's_sign": {"agree": 2, "disagree": 0}, "on_each_pair's_order": {"agree": 1, "disagree": 0}, "mean_difference": 0.24, "mean_absolute_difference_as_percent_of_the_mean_size": 21.0, "mean_absolute_difference_in_changes_between_members_as_percent_of_their_mean_size": 35.9}, "rev-vdW-DF2 against r²SCAN+rVV10": {"on_each_member's_sign": {"agree": 2, "disagree": 0}, "on_each_pair's_order": {"agree": 1, "disagree": 0}, "mean_difference": -0.02, "mean_absolute_difference_as_percent_of_the_mean_size": 3.5, "mean_absolute_difference_in_changes_between_members_as_percent_of_their_mean_size": 20.5}, "RPBE against r²SCAN+rVV10": {"on_each_member's_sign": {"agree": 2, "disagree": 0}, "on_each_pair's_order": {"agree": 1, "disagree": 0}, "mean_difference": 0.565, "mean_absolute_difference_as_percent_of_the_mean_size": 49.3, "mean_absolute_difference_in_changes_between_members_as_percent_of_their_mean_size": 84.6}, "ωB97M-V on a cluster against r²SCAN+rVV10": {"on_each_member's_sign": {"agree": 2, "disagree": 0}, "on_each_pair's_order": {"agree": 1, "disagree": 0}, "mean_difference": 0.4, "mean_absolute_difference_as_percent_of_the_mean_size": 34.9, "mean_absolute_difference_in_changes_between_members_as_percent_of_their_mean_size": 20.5}}}, {"quantity": "the adsorption energy, in eV", "methods_and_checks": ["Plane-wave PAW DFT on slabs in VASP 6.6.1, with no zero-point terms. A learned potential proposed the structures, r²SCAN+rVV10 converged them, and any other method is a single point on those. Where 17 saddles from the same search were set against experiments, mostly for small molecules on silicon and metals, r²SCAN+rVV10's energy from the gas was off by 0.38 eV on average (70% of their mean size), and too low in 16. Against seven measured activation energies of eliminations from silanes, halodisilanes and germanes in the gas, r²SCAN+rVV10 with zero-point terms was off by 0.18 eV on average (8%), and missed our mark on the changes between like reactions (0.28 eV off, or about 100% of their mean size). On those molecules ωB97M-V (7%) and CCSD(T) (5%) met our marks. The highest step of one atom's removal didn't predict the measured activation energies of eight whole etches of Si and SiO₂, and missed our mark. Three of those, all by halogens or their atoms, had a stage for which no path to a stable product was found, and the other five were off by 0.8 eV on average (about 80%). These checks, and any counts of repeated searches, are from calculations in our DFT code, another code. The quickest 26 of 28 steps that were searched afresh in both codes had the same sort of outcome, though in one a search found only a part of the path. Their r²SCAN+rVV10 barriers and other energies differed by a mean 0.018 eV (under 2%), and by at most 0.05 eV but for two reaction energies (0.13 and 0.28 eV), whose searches probably found different products. The other 2 weren't compared. RPBE has no dispersion term, so can put a state that dispersion binds, as it does a large adsorbed molecule, far too high. The methods' agreement is therefore also counted without it. A value “on a cluster” is a hybrid's on the slab, corrected to the named method on a cluster that is cut from it, and so isn't independent of that hybrid's."], "members": [{"member": "F", "r²SCAN+rVV10": -0.67, "HSE06-D3(BJ)": -0.55, "rev-vdW-DF2": -0.6, "RPBE": -0.19, "ωB97M-V on a cluster": -0.59}, {"member": "Cl", "note": "Its own record lists a doubt.", "r²SCAN+rVV10": -0.2, "HSE06-D3(BJ)": -0.2, "rev-vdW-DF2": -0.19, "RPBE": 0.03, "ωB97M-V on a cluster": -0.17}], "agreement": {"margin": 0.03, "all methods but RPBE and ωB97M-V on a cluster": {"on_each_member's_sign": {"agree": 2, "disagree": 0}, "on_each_pair's_order": {"agree": 1, "disagree": 0}}, "all methods": {"on_each_member's_sign": {"agree": 1, "disagree": 0, "too_close_to_tell": 1}, "on_each_pair's_order": {"agree": 1, "disagree": 0}}, "HSE06-D3(BJ) against r²SCAN+rVV10": {"on_each_member's_sign": {"agree": 2, "disagree": 0}, "on_each_pair's_order": {"agree": 1, "disagree": 0}, "mean_difference": 0.06, "mean_absolute_difference_as_percent_of_the_mean_size": 13.8, "mean_absolute_difference_in_changes_between_members_as_percent_of_their_mean_size": 25.5}, "rev-vdW-DF2 against r²SCAN+rVV10": {"on_each_member's_sign": {"agree": 2, "disagree": 0}, "on_each_pair's_order": {"agree": 1, "disagree": 0}, "mean_difference": 0.04, "mean_absolute_difference_as_percent_of_the_mean_size": 9.2, "mean_absolute_difference_in_changes_between_members_as_percent_of_their_mean_size": 12.8}, "RPBE against r²SCAN+rVV10": {"on_each_member's_sign": {"agree": 1, "disagree": 0, "too_close_to_tell": 1}, "on_each_pair's_order": {"agree": 1, "disagree": 0}, "mean_difference": 0.355, "mean_absolute_difference_as_percent_of_the_mean_size": 81.6, "mean_absolute_difference_in_changes_between_members_as_percent_of_their_mean_size": 53.2}, "ωB97M-V on a cluster against r²SCAN+rVV10": {"on_each_member's_sign": {"agree": 2, "disagree": 0}, "on_each_pair's_order": {"agree": 1, "disagree": 0}, "mean_difference": 0.055, "mean_absolute_difference_as_percent_of_the_mean_size": 12.6, "mean_absolute_difference_in_changes_between_members_as_percent_of_their_mean_size": 10.6}}}, {"quantity": "the reaction energy, in eV", "methods_and_checks": ["Plane-wave PAW DFT on slabs in VASP 6.6.1, with no zero-point terms. A learned potential proposed the structures, r²SCAN+rVV10 converged them, and any other method is a single point on those. Where 17 saddles from the same search were set against experiments, mostly for small molecules on silicon and metals, r²SCAN+rVV10's energy from the gas was off by 0.38 eV on average (70% of their mean size), and too low in 16. Against seven measured activation energies of eliminations from silanes, halodisilanes and germanes in the gas, r²SCAN+rVV10 with zero-point terms was off by 0.18 eV on average (8%), and missed our mark on the changes between like reactions (0.28 eV off, or about 100% of their mean size). On those molecules ωB97M-V (7%) and CCSD(T) (5%) met our marks. The highest step of one atom's removal didn't predict the measured activation energies of eight whole etches of Si and SiO₂, and missed our mark. Three of those, all by halogens or their atoms, had a stage for which no path to a stable product was found, and the other five were off by 0.8 eV on average (about 80%). These checks, and any counts of repeated searches, are from calculations in our DFT code, another code. The quickest 26 of 28 steps that were searched afresh in both codes had the same sort of outcome, though in one a search found only a part of the path. Their r²SCAN+rVV10 barriers and other energies differed by a mean 0.018 eV (under 2%), and by at most 0.05 eV but for two reaction energies (0.13 and 0.28 eV), whose searches probably found different products. The other 2 weren't compared. RPBE has no dispersion term, so can put a state that dispersion binds, as it does a large adsorbed molecule, far too high. The methods' agreement is therefore also counted without it. A value “on a cluster” is a hybrid's on the slab, corrected to the named method on a cluster that is cut from it, and so isn't independent of that hybrid's."], "members": [{"member": "F", "r²SCAN+rVV10": 0.0, "HSE06-D3(BJ)": 0.33, "rev-vdW-DF2": 0.1, "RPBE": 0.48, "ωB97M-V on a cluster": 0.19}, {"member": "Cl", "note": "Its own record lists a doubt.", "r²SCAN+rVV10": 0.16, "HSE06-D3(BJ)": 0.31, "rev-vdW-DF2": 0.18, "RPBE": 0.94, "ωB97M-V on a cluster": 0.26}], "agreement": {"margin": 0.03, "all methods but RPBE and ωB97M-V on a cluster": {"on_each_member's_sign": {"agree": 1, "disagree": 0, "too_close_to_tell": 1}, "on_each_pair's_order": {"agree": 0, "disagree": 0, "too_close_to_tell": 1}}, "all methods": {"on_each_member's_sign": {"agree": 1, "disagree": 0, "too_close_to_tell": 1}, "on_each_pair's_order": {"agree": 0, "disagree": 0, "too_close_to_tell": 1}}, "HSE06-D3(BJ) against r²SCAN+rVV10": {"on_each_member's_sign": {"agree": 1, "disagree": 0, "too_close_to_tell": 1}, "on_each_pair's_order": {"agree": 0, "disagree": 0, "too_close_to_tell": 1}, "mean_difference": 0.24, "mean_absolute_difference_as_percent_of_the_mean_size": 300.0, "mean_absolute_difference_in_changes_between_members_as_percent_of_their_mean_size": 112.5}, "rev-vdW-DF2 against r²SCAN+rVV10": {"on_each_member's_sign": {"agree": 1, "disagree": 0, "too_close_to_tell": 1}, "on_each_pair's_order": {"agree": 1, "disagree": 0}, "mean_difference": 0.06, "mean_absolute_difference_as_percent_of_the_mean_size": 75.0, "mean_absolute_difference_in_changes_between_members_as_percent_of_their_mean_size": 50.0}, "RPBE against r²SCAN+rVV10": {"on_each_member's_sign": {"agree": 1, "disagree": 0, "too_close_to_tell": 1}, "on_each_pair's_order": {"agree": 1, "disagree": 0}, "mean_difference": 0.63, "mean_absolute_difference_as_percent_of_the_mean_size": 787.5, "mean_absolute_difference_in_changes_between_members_as_percent_of_their_mean_size": 187.5}, "ωB97M-V on a cluster against r²SCAN+rVV10": {"on_each_member's_sign": {"agree": 1, "disagree": 0, "too_close_to_tell": 1}, "on_each_pair's_order": {"agree": 1, "disagree": 0}, "mean_difference": 0.145, "mean_absolute_difference_as_percent_of_the_mean_size": 181.3, "mean_absolute_difference_in_changes_between_members_as_percent_of_their_mean_size": 56.2}}}]}